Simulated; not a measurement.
{"formula": "ScUTe3", "space_group": "Cmcm", "property": "magnetic ground state among collinear orders", "method": {"name": "r²SCAN+rVV10", "program": "dft", "known_error": "On compounds of Ce, Yb and the actinides in our tests, it told rightly whether a magnet has a net moment or is an antiferromagnet in 29 of 41, and gave moments to 30 of 43 that have no magnetic order. Its competing phases and elements may have used any of our builds. Put on one zero, their energies agreed within 0.13 meV per atom in nine of ten, but about one magnetic run in fifty ended in another state."}, "notes": ["The moments are spins alone, and a site's is that within a sphere whose radius is about 0.4 of its atom's shortest bond.", "A label such as Te1 counts that element's sites, in the structure's order.", "The values with spin–orbit coupling rest on a further run, with no atom moved and the spins started along c. All the others leave it out. A small change in an actinide's spin doesn't show that the coupling matters little.", "The polarisation is averaged over about 0.1 eV.", "A partly filled 5f shell has several states in r²SCAN, and a calculation can end in one that is up to 0.1 eV per atom above the lowest, with another gap and another ranking of the magnetic orders. In our tests, r²SCAN's volumes for metals with moments on uranium ran from 4% too small to 7% too large.", "The moments on uranium are the spins alone, without the orbital moment, which opposes the spin and is usually as large or larger. The real moments on uranium, and their order, may be quite different, and in many such metals they vanish.", "r²SCAN+rVV10 can give a metal moments that are too large, or that the real one lacks, and can choose the wrong order."], "caution": "Some of these results are doubtful; see the notes after them.", "structure": {"cell": {"a": 4.185, "b": 13.699, "c": 10.438}, "sites": [["Sc", "4a", 0, 0, 0], ["U", "4c", 0, 0.2502, 0.25], ["Te", "4c", 0, 0.9209, 0.25], ["Te", "8f", 0, 0.3567, 0.5571]], "relaxed_in": "r²SCAN+rVV10", "starting_structure": "a guess, made by putting other elements into another crystal's structure, and relaxing or resizing it with learned potentials"}, "values": {"magnetic_order": "ferromagnetic", "kind_of_order_is_decided_in_this_method": false, "net_moment_μB_per_formula_unit": 2.97, "magnetisation_T": 0.23, "site_moments_μB": {"Sc": 0.04, "U": 2.73, "Te1": -0.04, "Te2": -0.04}, "spin_polarisation_at_fermi_level_percent": 66, "with_spin_orbit": {"sizes_of_spin_moments_μB": {"U": 2.6}, "net_spin_moment_μB_per_formula_unit": 2.85}, "without_it_on_the_same_k_points": {"sizes_of_spin_moments_μB": {"U": 2.74}, "net_spin_moment_μB_per_formula_unit": 2.99}, "list_of_orders": [{"order": "parallel spins", "energy_meV_per_magnetic_atom": 0}, {"order": "spins opposed in none of the U–U pairs at 4.19 Å, half at 5.62 Å and none at 7.16 Å", "energy_meV_per_magnetic_atom": 0.5}, {"order": "spins opposed in none of the U–U pairs at 4.19 Å, none at 5.62 Å and all at 7.16 Å", "energy_meV_per_magnetic_atom": 0.7}, {"order": "spins opposed in none of the U–U pairs at 4.19 Å, half at 5.62 Å and all at 7.16 Å", "energy_meV_per_magnetic_atom": 2.1}, {"order": "spins opposed in all of the U–U pairs at 4.19 Å, half at 5.62 Å and half at 7.16 Å", "energy_meV_per_magnetic_atom": 39}]}, "ground_state": {"method": "r²SCAN+rVV10", "program": "dft", "energy_above_hull_meV_per_atom": 0}, "notes_on_the_results": {"notes": ["By their coarse meshes of k-points, the list's energies can be several meV off.", "The magnetic order is undecided, since the lowest states are too close to rank with confidence. One of them has opposed spins and no net moment, and the values are for another.", "This is the lowest state found from nine collinear starts. The list's distances and energies, per U, are from rougher runs with fewer k-points, on the structure relaxed from parallel spins. With the full k-points, and relaxed only where that promised a gain, the best other state of short period (spins opposed in none of the pairs at 4.19 Å, none at 5.62 Å and all at 7.16 Å) lies 0.8 meV per U higher. An order that turns over less often, as with two layers up and two down, or unevenly, as with one spin in four, lies closer to parallel spins, at +0.6 meV per U with the full k-points, but isn't counted as the best other state. The list leaves out further states, from +6.7 up.", "It isn't a half-metal: the minority spin has a gap of 0.09 eV, but the Fermi level lies 0.21 eV above it. DFT can miss strong correlation in the 5f bands of uranium, so the real states at the Fermi level may be quite different."]}}